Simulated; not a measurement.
{"formula": "WMo3", "space_group": "Fm-3m", "property": "surface energy and work function", "of": {"face": "(1 1 1)", "termination": "half a plane of Mo, with Mo at 0.91 Å and W at 1.82 Å beneath it as cut"}, "method": {"name": "r²SCAN on a slab", "program": "dft", "known_error": "In our r²SCAN tests, work functions were 0.2 eV too low on average and up to 0.7 (37 faces of 16 crystals), and five elements' mean surface energies within 21% of measurement; compounds' are untested."}, "notes": ["The surface stress is rough: in our test on one face of a metal, it went from 0.8 to 1.9 N/m with the mesh and the thickness.", "The cut leaves half of one plane on each side, and a face that ends in a whole plane can have very different values.", "The cut breaks 40.6 Mo–Mo (2.73 to 3.16 Å) and 29.0 W–Mo (2.73 to 3.16 Å) bonds per nm², for the two new faces together.", "The slab is bare and stoichiometric. A learned potential (PET-OMat) chose its cut and starting positions, from which r²SCAN relaxed it. A reconstruction may have been missed, and no other thickness was tried.", "The values leave out spin–orbit coupling."], "structure": {"cell": {"a": 6.311}, "sites": [["W", "4a", 0, 0, 0], ["Mo", "4b", 0.5, 0.5, 0.5], ["Mo", "8c", 0.25, 0.25, 0.25]], "relaxed_in": "r²SCAN", "starting_structure": "a calculated one from the Open Quantum Materials Database", "slab": {"atoms": 32, "thickness_A": 14.6, "surface_cell": {"a": 4.46, "b": 7.73, "gamma": 90.0}}}, "values": {"surface_energy_J_per_m2": 3.42, "work_function_eV": 3.98, "tensile_surface_stress_averaged_over_directions_N_per_m": 2.3, "outer_atoms_move_out_from_slab_middle_A": {"Mo": -0.33}}, "ground_state": {"method": "r²SCAN", "program": "dft", "energy_above_hull_meV_per_atom": 1, "magnetic_order": "none"}, "notes_on_the_results": {"notes": ["Another cut of this face gives 3.33 J/m², as the mean of its two sides."]}, "run_times": {"this_property": ["The learned potential PET-OMat, first guess at the structure, which DFT may not use (4 atoms): 7 s on 4 vCPUs (AMD EPYC).", "The learned potential PET-OMat, screening and relaxations of candidate slabs, 3 runs (at most 112 atoms): from 24 s (1 face) to 89 s (8 faces) on 16 vCPUs (AMD EPYC), summing to 2.4 min.", "r²SCAN relaxation in a fixed cell, 5 runs (cell with vacuum): from 85 s (16 atoms, 81 k-points, 5 steps) to 8.6 min (40 atoms, 45 k-points, 5 steps) on 16 vCPUs, summing to 20 min.", "r²SCAN single point, 7 runs: from 18 s (16 atoms, 169 k-points, cell with vacuum) to 2.6 min (40 atoms, 91 k-points, cell with vacuum) on 16 vCPUs, summing to 8.5 min.", "r²SCAN single point, 3 runs (4 atoms): from 56 s (3,042 k-points) to 1.8 min (3,510 k-points) on 4 vCPUs, summing to 3.8 min.", "Together these used 8.6 vCPU-hours.", "These runs were for 5 cuts of its faces together."]}}